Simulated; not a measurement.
{"film": "amorphous InGaZnO₄ (cooled at 270 K/ps)", "defect": "one added H", "method": "Plane-wave PAW DFT in VASP 6.6.1, with the potentials In_d, Ga_d_GW, Zn, O and H, at 450 eV, in a periodic amorphous cell of about 72 metal atoms, made self-consistent at the one k-point (¼, ¼, ¼). Each run begins with a rough one in PBEsol, which in a charged cell gives a BRMIX warning, as it starts from neutral atoms. Every run is a single point at a structure that r²SCAN relaxed in our DFT code, in a cell that a learned potential had quenched. A defect's structure is a minimum from a search about one site. It needn't be the lowest there, nor its charge the stable one. The cell has one defect for about 100 O, and a uniform background cancels any charge. Its O are matched to the perfect film's by the least movement, which also names any vacant site, and a distance from the defect is from the nearest of that site and its H. r²SCAN and LAK are meta-GGAs, and HSE06 is a screened hybrid. A quadrupole coupling, as NMR sees it, is C_Q = eQV_zz/h, where V_zz is the largest principal value in size of the electric field gradient at the nucleus, with the atoms at rest and no spin. η is that tensor's asymmetry, from 0 to 1, and near 1 the sign of C_Q means little. Q is 2.85783 for ²H, −25.58 for ¹⁷O, 772 for ¹¹⁵In, 107 for ⁷¹Ga and 122 for ⁶⁷Zn, in mb (Pyykkö, Mol. Phys. 116, 1328, 2018), the last good to 8%. The cores are frozen, so their polarisation is left out. The atoms described are any H, any hydroxyl's O, the nearest metal to any H on metal and, where electrons are trapped, the nearby metal or pair of metals whose spheres gain most s electrons in r²SCAN. Beside an H, those must also match the metals that hold the electrons in our DFT code. If that leaves no O or no metal, the most changed one is added, which is that within 4 Å whose 1s level the defect moves most, up or down. In, Ga and Zn count as bonded to O within 2.65, 2.35 and 2.5 Å, and to H within 2.45, 2.2 and 2.25, and H to O within 1.3.", "film's_making": "The film is modelled by 8 cubic, periodic and stoichiometric cells of 168 atoms, with no surface and no hydrogen of their own. A learned potential cooled each from a melt, at 270 K/ps from 1,900 to 700 K, at no pressure. r²SCAN relaxed the cells to zero pressure, though a cube keeps a shear stress of about 1 GPa, and aged them: it put a vacancy (neutral, and +2) or a proton at each O, or a hydride beside each metal atom, relaxed, undid that and relaxed again, and kept any form that was over 0.04 eV lower with no O–O or metal–metal bond. A wider search can still find lower ones. A sputtered or ALD film isn't made so, and its structure may differ.", "known_errors": "Against PySCF's r²SCAN with all electrons in 11 small molecules, the gradients at In, Ga and Zn were on average 10 to 12% too small with the usual potentials, and 2 to 4% with semicore ones, which free the next s and p shells. With either they were about 4% too small at O, and 3% too large at H. In four cells of amorphous InGaZnO₄, semicore potentials raised In's by 10%, Ga's by 9% and Zn's by 4%. No value here is corrected for that. In five defects' cells with the usual potentials, a cutoff of 600 eV or four k-points moved an element's in r²SCAN by under 1% on average. No larger cell was tried, and no second code has repeated a film.", "lab_check": "Against seven measured couplings of Zn, Ga and O in crystalline oxides and hydroxides, r²SCAN's median miss was 20%, which misses our bar of 15%, LAK's 20% and HSE06's 18%. r²SCAN's were 20 to 26% too small at three Ga, 43% at the one Zn, and up to 17% too large at three O. With semicore potentials, which we tried afterwards, its median miss was 18%. We found none at In or H, or in a film.", "series": "Quadrupole couplings: added H atoms in amorphous InGaZnO₄ (cooled at 270 K/ps)", "cell": {"name": "cell 1, site 118", "atoms_with_no_defect": "In24 Ga24 Zn24 O96", "side_Å": 13.06, "film's_density_g/cm³": 5.75}, "charge": "−1", "hydrogen_is": "H on metal", "atoms_within_4_Å_of_the_defect_or_described_below,_by_their_numbers_in_this_cell,_xyz_in_Å": "H 168: 0.00 0.00 0.00; Ga 38: 1.11 0.47 0.98; O 74: -2.18 0.66 1.47; O 92: 2.68 -0.51 0.25; O 125: 0.78 0.48 2.76; O 153: 2.06 2.00 0.56; Zn 64: -1.31 -2.46 -0.97; O 113: -1.00 -1.23 -2.54; In 9: -0.91 0.98 -2.72; O 83: 1.25 1.36 -2.46; O 137: 0.87 -2.67 -1.26; Zn 48: 2.64 1.21 -1.13; O 130: -2.08 2.05 -1.20; Ga 34: 2.28 -2.24 -0.08; O 95: -1.97 -2.44 0.80; Ga 29: -3.17 1.33 0.09; Ga 27: -2.99 -1.06 1.47; In 11: -1.14 0.75 3.48; O 94: 1.42 -3.39 1.09; Ga 47: 0.50 -2.32 -3.04; O 152: -3.92 -0.40 -0.21", "about_this_form": ["This form came from a search for H on metal, which usually isn't the lowest at this charge: in r²SCAN a hydroxyl beside a metal–metal bond is often lower.", "The film doesn't go back once this defect is undone, so its changes include a lasting rearrangement."], "nuclei": [{"nucleus": "²H of atom 168", "is": "an H on metal", "neighbours_(and_how_many_O_each_metal_has)": "Ga at 1.55 Å (3 O); nearest O at 2.71 and 2.74 Å", "C_Q_MHz": {"r²SCAN": 0.079, "LAK": 0.083, "HSE06": 0.08}, "η": {"r²SCAN": 0.04, "LAK": 0.03, "HSE06": 0.04}}, {"nucleus": "¹⁷O of atom 125", "is": "the most changed O within 4 Å", "neighbours_(and_how_many_O_each_metal_has)": "Ga at 1.81 Å (3 O), Zn at 2.00 Å (4 O), In at 2.07 Å (6 O)", "from_the_defect_Å": 2.91, "in_the_perfect_film": "Ga at 1.83 Å (4 O), In at 2.07 Å (6 O), Zn at 2.07 Å (4 O)", "moved_from_there_Å": 0.24, "in_the_perfect_film_in_r²SCAN": {"C_Q_MHz": -5.73, "η": 0.81}, "C_Q_MHz": {"r²SCAN": 5.3, "LAK": 4.85, "HSE06": 5.54}, "η": {"r²SCAN": 0.44, "LAK": 0.44, "HSE06": 0.46}}, {"nucleus": "⁷¹Ga of atom 38", "is": "the nearest metal to an H on metal", "neighbours": "O at 1.81, 1.85 and 1.99 Å; H at 1.55 Å; nearest metal Zn at 2.70 Å", "from_the_defect_Å": 1.55, "in_the_perfect_film": "O at 1.83, 1.85, 1.85 and 1.85 Å; nearest metal Zn at 2.60 Å", "moved_from_there_Å": 1.41, "in_the_perfect_film_in_r²SCAN": {"C_Q_MHz": -15.0, "η": 0.58}, "C_Q_MHz": {"r²SCAN": 33.7, "LAK": 33.7, "HSE06": 34.8}, "η": {"r²SCAN": 0.68, "LAK": 0.66, "HSE06": 0.67}}], "other_atoms_within_4_Å": {"columns": "the atom (and its neighbours), its distance from the defect in Å, C_Q in MHz in the perfect film in r²SCAN, the same here in r²SCAN, LAK and HSE06, and η here in r²SCAN", "rows": ["O 74 (InGa2) 2.72 4.80 5.00 4.74 5.18 0.29", "O 92 (Ga2Zn2, was Ga2Zn) 2.74 4.86 -3.08 -2.85 -3.25 0.89", "O 153 (InGaZn) 2.93 4.25 4.78 4.49 4.98 0.65", "Zn 64 (5 O) 2.94 -23.3 -24.6 -24.9 -25.7 0.32", "O 113 (InGa2Zn) 3.00 -2.46 -2.44 -2.38 -2.51 0.85", "In 9 (6 O) 3.04 157 159 156 169 0.42", "O 83 (InZn3) 3.08 2.11 1.97 1.90 2.04 0.78", "O 137 (InGa2Zn) 3.08 -3.63 -3.66 -3.47 -3.79 0.41", "Zn 48 (4 O) 3.11 -26.5 32.8 33.6 33.4 0.25", "O 130 (In2Ga) 3.16 5.88 6.00 5.57 6.28 0.30", "Ga 34 (4 O) 3.20 -19.3 -19.8 -19.8 -20.8 0.56", "O 95 (InGaZn) 3.24 4.79 4.89 4.48 5.15 0.44", "Ga 29 (4 O) 3.44 18.4 17.9 17.8 18.4 0.34", "Ga 27 (5 O) 3.49 -9.6 -10.2 -10.1 -10.6 0.03", "In 11 (6 O) 3.74 -297 -307 -304 -326 0.51", "O 94 (In2Ga) 3.84 6.17 6.09 5.76 6.31 0.27", "Ga 47 (4 O) 3.86 -18.2 -18.4 -18.4 -19.4 0.97", "O 152 (Ga3) 3.95 -4.26 -4.30 -4.03 -4.46 0.82"]}, "run_times": ["r²SCAN ground state, with core levels and field gradients, in VASP, 2 runs (168 to 169 atoms): 793 to 1,134 s each on 16 vCPUs (AMD EPYC).", "LAK ground state, with core levels and field gradients, in VASP (169 atoms): 854 s on 16 vCPUs (Intel Xeon).", "HSE06 ground state, with core levels and field gradients, in VASP (169 atoms): 4,462 s on 16 vCPUs (AMD EPYC)."]}